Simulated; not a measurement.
{"material": "Sc₂Pt on ZnS(001)", "family": "metallic compounds on III–V and II–VI semiconductors", "design": {"semiconductor": "ZnS", "face": "(001)", "contact": "Sc2Pt"}, "name": "Sc₂Pt on ZnS(001)", "semiconductor": "ZnS", "semiconductor_face": "(001)", "contact": "Sc2Pt", "contact_structure": "relaxed from COD 2106085", "contact_space_group": "Pnma", "spin": "none, so any magnetic order is left out", "terminating_element": null, "segregated_element": null, "method": "Periodic cells of alternating semiconductor and contact, each with two interfaces and its own orientation of the contact, which takes the strain. The learned potential PET-MAD chose each cell's endings and arrangement. Our DFT code then relaxed all but the semiconductor's middle in r²SCAN (PAW, 480 eV). The potential searched cell 2 twice, on slabs with 6 and with 12 Å of the contact, and the first structure was kept unless the second was over 0.02 J/m² lower by that potential. A barrier joins r²SCAN's Fermi level to the bulk's HSE06 band edges through the electrostatic potential in that middle, with spin–orbit coupling in the valence edge. It and the interface energy are means of the cell's two interfaces. The interface energy is against the bulk semiconductor and the strained contact, whose strain energy is the learned potential's, at the chemical potentials given, which are in the middle of any range that is left free, and against the pure element for any added atoms. That with no reservoir has each cell at the potentials that favour it least, of those that the two crystals allow. A relaxation has settled once its forces are under 0.12 eV/Å and the next step promises under 0.03 eV, or once they are under 0.35 eV/Å and two steps have gained under 0.03 eV.", "check_against_measurements": {"summary": "This method failed its comparison with measurements on such contacts. Against 47 published barriers of cleanly laid contacts on III–V crystals, nearly all pure metals and two on an antimony-covered face, it was 0.30 eV off (root mean square), and 0.19 eV too low on average. The difference between two contacts on one crystal was 0.22 eV off, which is worse than the 0.17 eV of predicting none, though the difference between two semiconductors under one metal did beat that. These compounds, the ordered alloys and interface energies are unchecked. So these values are this method's, and aren't known to be a real contact's.", "properties": {}}, "notes": ["every interface is clean and at 0 K; the search lets the outer 3 to 4 Å of each crystal mix, which for a reactive metal can take up most or all of the contact, as that may be only 11 Å thick", "the search is short and can miss the lowest arrangement, and the barriers have no image lowering or band bending", "the k-mesh is shifted to leave out the zone's centre, so states at a band's very edge aren't sampled; a negative barrier means that the Fermi level lies in the band, and its size is rough", "VASP supplied the band edges' small steps from the k-mesh to the true extrema, and the spin–orbit shift", "the comparison with measurements above has no II–VI crystal; in a separate one, electron barriers on ZnS, ZnTe and CdTe were nearly 0.4 eV too low"], "caution": "Some of these results are doubtful; see the notes after them.", "electron_barrier_eV": 0.77, "hole_barrier_eV": 2.59, "hse06_band_gap_eV": 3.36, "interface_energy_J_per_m2": -0.84, "interface_energy_with_no_reservoir_J_per_m2": 0.3, "values_are": "means over the cells", "cells_without_a_result": 0, "barrier_standard_error_eV": null, "barrier_standard_error_is": null, "chemical_potentials_against_the_elements_eV": {"Zn": -0.98, "S": -0.98, "Sc": -0.81, "Pt": -1.61}, "cells": [{"contact_face": "(100)", "contact_strains_percent": [3.6, -5.3], "area_angstrom2": 72.6, "formula": "Pt16S49Sc40Zn40", "electron_barrier_eV": 0.65, "hole_barrier_eV": 2.71, "interface_energy_J_per_m2": -0.9, "rough_electron_barriers_at_the_semiconductors_upper_and_lower_faces_from_the_field_in_its_middle_eV": null, "k_mesh": [4, 4, 1], "largest_force_eV_per_angstrom": 0.069, "relaxation_settled": true, "thickest_mixed_layer_angstrom": 2.1, "contact_atoms": 56, "contact_atoms_over_3.6_angstrom_from_the_semiconductors": 34, "structure_from_the_learned_potential": {"lattice_angstrom": [[3.81, 7.62, 0.0], [-7.62, 3.81, 0.0], [-0.423, -1.078, 39.913]], "species": ["Pt", "Pt", "Pt", "Pt", "Sc", "Sc", "Sc", "Sc", "Sc", "S", "Sc", "S", "Sc", "S", "Sc", "S", "S", "S", "S", "Zn", "Zn", "Zn", "Zn", "Zn", "S", "S", "S", "S", "S", "Zn", "Zn", "Zn", "Zn", "Zn", "S", "S", "S", "S", "S", "Zn", "Zn", "Zn", "Zn", "Zn", "S", "S", "S", "S", "S", "Zn", "Zn", "Zn", "Zn", "Zn", "S", "S", "S", "S", "S", "Zn", "Zn", "Zn", "Zn", "Zn", "S", "S", "S", "S", "S", "Zn", "Zn", "Zn", "Zn", "Zn", "S", "S", "S", "S", "S", "Zn", "Zn", "Zn", "Zn", "Zn", "S", "S", "S", "S", "S", "Zn", "Zn", "Zn", "Zn", "Zn", "S", "S", "S", "Sc", "S", "S", "Sc", "S", "Sc", "Sc", "Sc", "S", "Sc", "Sc", "Sc", "Pt", "Pt", "Pt", "Pt", "Sc", "Sc", "Sc", "Sc", "Sc", "Sc", "Sc", "Sc", "Pt", "Pt", "Pt", "Pt", "Sc", "Sc", "Sc", "Sc", "Sc", "Sc", "Sc", "Sc", "Pt", "Pt", "Pt", "Pt", "Sc", "Sc", "Sc", "Sc", "Sc", "Sc", "Sc", "Sc"], "cartesian_positions_angstrom": [[-2.635, 9.823, -14.296], [-2.601, 4.878, -14.108], [1.248, 7.924, -14.212], [1.354, 3.421, -13.863], [-5.274, 4.712, -13.825], [-1.245, 2.653, -13.554], [0.373, 5.729, -12.688], [-0.576, 9.194, -12.598], [-3.858, 7.972, -12.593], [-1.745, 6.863, -12.308], [3.48, 7.494, -12.352], [-5.658, 4.289, -11.442], [1.268, 2.873, -11.145], [-1.041, 2.059, -11.017], [-3.032, 4.279, -11.289], [-4.025, 9.541, -10.434], [0.057, 5.152, -10.168], [-0.168, 9.659, -10.121], [-3.769, 6.206, -9.89], [-2.137, 9.526, -8.972], [1.895, 5.682, -8.844], [-2.098, 1.866, -8.821], [-1.716, 5.769, -8.715], [-5.22, 5.678, -8.255], [-1.914, 3.784, -7.457], [1.906, 7.6, -7.507], [-5.774, 3.71, -7.398], [-1.855, 7.696, -7.45], [1.908, 3.871, -7.315], [0.028, 7.634, -6.065], [-3.802, 3.783, -6.047], [-3.732, 7.628, -6.035], [-0.056, 0.004, -6.043], [-0.046, 3.808, -6.031], [0.0, 9.525, -4.714], [-3.81, 5.715, -4.714], [-3.81, 9.525, -4.714], [0.0, 1.905, -4.714], [0.0, 5.715, -4.714], [1.905, 5.715, -3.368], [-1.905, 1.905, -3.368], [-1.905, 5.715, -3.368], [-1.905, 9.525, -3.368], [-5.715, 5.715, -3.368], [1.905, 7.62, -2.021], [-1.905, 3.81, -2.021], [-1.905, 7.62, -2.021], [-5.715, 3.81, -2.021], [-5.715, 7.62, -2.021], [-3.81, 7.62, -0.674], [0.0, 0.0, -0.674], [0.0, 3.81, -0.674], [0.0, 7.62, -0.674], [-3.81, 3.81, -0.674], [-3.81, 9.525, 0.674], [0.0, 1.905, 0.674], [0.0, 5.715, 0.674], [0.0, 9.525, 0.674], [-3.81, 5.715, 0.674], [-1.905, 5.715, 2.021], [-1.905, 9.525, 2.021], [-5.715, 5.715, 2.021], [1.905, 5.715, 2.021], [-1.905, 1.905, 2.021], [-1.905, 7.62, 3.368], [-5.715, 3.81, 3.368], [-5.715, 7.62, 3.368], [1.905, 7.62, 3.368], [-1.905, 3.81, 3.368], [0.0, 3.81, 4.714], [0.0, 7.62, 4.714], [-3.81, 3.81, 4.714], [-3.81, 7.62, 4.714], [0.0, 0.0, 4.714], [-0.012, 5.72, 6.051], [-0.012, 9.539, 6.1], [-3.826, 5.689, 6.099], [-3.817, 9.536, 6.06], [0.044, 1.9, 6.062], [-1.856, 1.895, 7.366], [1.891, 5.768, 7.384], [-1.898, 5.704, 7.392], [-1.947, 9.564, 7.441], [-5.72, 5.619, 7.488], [-5.664, 7.64, 8.686], [1.846, 7.665, 8.731], [-1.986, 7.614, 8.741], [-1.738, 3.782, 8.777], [-5.834, 3.751, 8.938], [-3.701, 3.795, 9.87], [-0.123, 7.795, 10.009], [0.166, 4.046, 10.076], [-3.845, 7.593, 10.096], [2.635, 7.302, 11.007], [-4.201, 5.607, 11.193], [0.522, 5.936, 11.256], [-3.944, 2.05, 11.471], [-6.082, 4.009, 11.712], [-3.322, 8.814, 12.134], [0.674, 2.674, 12.35], [-1.706, 1.999, 12.767], [-2.169, 4.51, 13.041], [-3.947, 6.678, 13.532], [0.171, 5.011, 13.57], [-1.212, 8.757, 13.716], [0.989, 7.576, 13.888], [-4.37, 10.276, 13.971], [0.837, 1.924, 14.85], [-3.102, 3.894, 15.186], [-5.746, 3.308, 15.271], [2.008, 4.34, 15.582], [-1.76, 1.574, 15.62], [-1.951, 6.332, 15.549], [0.696, 6.671, 16.26], [-3.1, 8.548, 16.313], [-0.741, 3.52, 17.16], [-4.711, 5.537, 17.216], [-0.32, 9.56, 17.359], [3.636, 7.608, 17.303], [-1.819, 6.37, 18.23], [2.026, 4.544, 18.319], [-3.072, 3.958, 18.864], [0.799, 2.03, 18.907], [0.759, 6.823, 18.992], [-2.989, 8.749, 19.002], [-1.799, 1.673, 19.585], [-5.61, 3.56, 19.703], [-0.267, 4.771, 20.556], [-4.024, 6.672, 20.553], [-0.804, 8.336, 20.658], [2.953, 6.482, 20.683], [-3.094, 3.826, 21.626], [0.728, 1.961, 21.595], [-1.881, 6.273, 22.254], [1.958, 4.398, 22.216], [-1.838, 1.558, 22.337], [-5.652, 3.508, 22.443], [0.683, 6.71, 22.953], [-3.024, 8.641, 22.921], [-0.806, 3.572, 23.944], [-4.643, 5.586, 23.878], [-0.148, 9.547, 24.142], [3.508, 7.646, 23.987], [-1.835, 6.346, 24.986], [2.05, 4.618, 24.887]]}, "structure_relaxed_in_r2scan": {"lattice_angstrom": [[3.81, 7.62, 0.0], [-7.62, 3.81, 0.0], [-0.367, -1.028, 39.862]], "species": ["Pt", "Pt", "Pt", "Pt", "Sc", "Sc", "Sc", "Sc", "Sc", "S", "Sc", "S", "Sc", "S", "Sc", "S", "S", "S", "S", "Zn", "Zn", "Zn", "Zn", "Zn", "S", "S", "S", "S", "S", "Zn", "Zn", "Zn", "Zn", "Zn", "S", "S", "S", "S", "S", "Zn", "Zn", "Zn", "Zn", "Zn", "S", "S", "S", "S", "S", "Zn", "Zn", "Zn", "Zn", "Zn", "S", "S", "S", "S", "S", "Zn", "Zn", "Zn", "Zn", "Zn", "S", "S", "S", "S", "S", "Zn", "Zn", "Zn", "Zn", "Zn", "S", "S", "S", "S", "S", "Zn", "Zn", "Zn", "Zn", "Zn", "S", "S", "S", "S", "S", "Zn", "Zn", "Zn", "Zn", "Zn", "S", "S", "S", "Sc", "S", "S", "Sc", "S", "Sc", "Sc", "Sc", "S", "Sc", "Sc", "Sc", "Pt", "Pt", "Pt", "Pt", "Sc", "Sc", "Sc", "Sc", "Sc", "Sc", "Sc", "Sc", "Pt", "Pt", "Pt", "Pt", "Sc", "Sc", "Sc", "Sc", "Sc", "Sc", "Sc", "Sc", "Pt", "Pt", "Pt", "Pt", "Sc", "Sc", "Sc", "Sc", "Sc", "Sc", "Sc", "Sc"], "cartesian_positions_angstrom": [[-2.661, 9.903, -14.324], [-2.55, 4.872, -14.042], [1.257, 7.922, -14.174], [1.384, 3.424, -13.78], [-5.268, 4.721, -13.835], [-1.22, 2.646, -13.535], [0.295, 5.688, -12.724], [-0.594, 9.213, -12.611], [-3.857, 8.031, -12.643], [-1.765, 6.918, -12.272], [3.477, 7.521, -12.391], [-5.623, 4.217, -11.453], [1.316, 2.809, -11.127], [-0.997, 2.057, -10.974], [-3.028, 4.312, -11.326], [-4.012, 9.562, -10.415], [0.052, 5.169, -10.151], [-0.144, 9.629, -10.101], [-3.778, 6.217, -9.875], [-2.128, 9.536, -9.006], [1.896, 5.687, -8.868], [-2.069, 1.838, -8.841], [-1.719, 5.775, -8.72], [-5.25, 5.674, -8.275], [-1.918, 3.776, -7.455], [1.911, 7.59, -7.486], [-5.771, 3.71, -7.391], [-1.864, 7.699, -7.439], [1.903, 3.872, -7.315], [0.021, 7.634, -6.078], [-3.799, 3.78, -6.062], [-3.742, 7.632, -6.046], [-0.049, 0.006, -6.05], [-0.048, 3.807, -6.046], [0.0, 9.525, -4.714], [-3.81, 5.715, -4.714], [-3.81, 9.525, -4.714], [0.0, 1.905, -4.714], [0.0, 5.715, -4.714], [1.905, 5.715, -3.368], [-1.905, 1.905, -3.368], [-1.905, 5.715, -3.368], [-1.905, 9.525, -3.368], [-5.715, 5.715, -3.368], [1.905, 7.62, -2.021], [-1.905, 3.81, -2.021], [-1.905, 7.62, -2.021], [-5.715, 3.81, -2.021], [-5.715, 7.62, -2.021], [-3.81, 7.62, -0.674], [0.0, 0.0, -0.674], [0.0, 3.81, -0.674], [0.0, 7.62, -0.674], [-3.81, 3.81, -0.674], [-3.81, 9.525, 0.674], [0.0, 1.905, 0.674], [0.0, 5.715, 0.674], [0.0, 9.525, 0.674], [-3.81, 5.715, 0.674], [-1.905, 5.715, 2.021], [-1.905, 9.525, 2.021], [-5.715, 5.715, 2.021], [1.905, 5.715, 2.021], [-1.905, 1.905, 2.021], [-1.905, 7.62, 3.368], [-5.715, 3.81, 3.368], [-5.715, 7.62, 3.368], [1.905, 7.62, 3.368], [-1.905, 3.81, 3.368], [0.0, 3.81, 4.714], [0.0, 7.62, 4.714], [-3.81, 3.81, 4.714], [-3.81, 7.62, 4.714], [0.0, 0.0, 4.714], [-0.001, 5.72, 6.044], [0.006, 9.534, 6.089], [-3.81, 5.693, 6.083], [-3.814, 9.533, 6.047], [0.048, 1.902, 6.051], [-1.841, 1.899, 7.39], [1.897, 5.783, 7.398], [-1.886, 5.694, 7.399], [-1.935, 9.576, 7.431], [-5.708, 5.621, 7.485], [-5.663, 7.646, 8.67], [1.896, 7.665, 8.752], [-1.967, 7.613, 8.722], [-1.722, 3.79, 8.79], [-5.816, 3.757, 8.879], [-3.71, 3.806, 9.864], [-0.097, 7.764, 10.002], [0.198, 3.992, 10.133], [-3.83, 7.592, 10.084], [2.634, 7.221, 11.049], [-4.271, 5.613, 11.151], [0.544, 5.922, 11.271], [-3.935, 2.029, 11.43], [-6.104, 4.039, 11.841], [-3.349, 8.815, 12.092], [0.549, 2.677, 12.278], [-1.775, 2.018, 12.819], [-2.221, 4.632, 13.126], [-3.962, 6.615, 13.535], [0.146, 5.024, 13.635], [-1.234, 8.742, 13.684], [0.962, 7.56, 13.901], [-4.416, 10.25, 13.978], [0.829, 1.927, 14.821], [-3.17, 3.848, 15.23], [-5.791, 3.278, 15.155], [1.964, 4.33, 15.55], [-1.748, 1.566, 15.574], [-1.976, 6.28, 15.5], [0.729, 6.727, 16.303], [-3.129, 8.494, 16.254], [-0.744, 3.525, 17.127], [-4.699, 5.584, 17.229], [-0.404, 9.591, 17.401], [3.709, 7.591, 17.307], [-1.819, 6.39, 18.154], [2.055, 4.61, 18.304], [-3.065, 4.007, 18.845], [0.833, 2.089, 18.899], [0.768, 6.873, 18.969], [-2.95, 8.801, 18.945], [-1.802, 1.688, 19.521], [-5.586, 3.611, 19.747], [-0.265, 4.793, 20.522], [-4.027, 6.674, 20.522], [-0.847, 8.309, 20.616], [2.964, 6.477, 20.672], [-3.113, 3.771, 21.61], [0.685, 1.909, 21.565], [-1.917, 6.192, 22.256], [1.924, 4.348, 22.191], [-1.865, 1.49, 22.314], [-5.674, 3.449, 22.466], [0.654, 6.671, 22.945], [-3.05, 8.585, 22.887], [-0.797, 3.567, 23.881], [-4.658, 5.607, 23.793], [-0.111, 9.572, 24.143], [3.502, 7.609, 23.964], [-1.845, 6.332, 24.949], [2.05, 4.644, 24.836]]}}, {"contact_face": "(110)", "contact_strains_percent": [6.6, 3.6], "area_angstrom2": 72.6, "formula": "Pt14S47Sc29Zn39", "electron_barrier_eV": 1.32, "hole_barrier_eV": 2.04, "interface_energy_J_per_m2": -1.03, "rough_electron_barriers_at_the_semiconductors_upper_and_lower_faces_from_the_field_in_its_middle_eV": null, "depth_of_the_deepest_atom_whose_bonding_differs_from_the_bulks_angstrom": 3.9, "k_mesh": [4, 4, 1], "largest_force_eV_per_angstrom": 0.097, "relaxation_settled": true, "thickest_mixed_layer_angstrom": 3.0, "contact_atoms": 43, "contact_atoms_over_3.6_angstrom_from_the_semiconductors": 16, "structure_from_the_learned_potential": {"lattice_angstrom": [[3.81, 7.62, 0.0], [-7.62, 3.81, 0.0], [1.167, 4.235, 35.301]], "species": ["Pt", "Sc", "Pt", "S", "Sc", "Sc", "Sc", "Pt", "Pt", "Sc", "Sc", "S", "S", "Sc", "S", "S", "S", "Sc", "Sc", "Zn", "Zn", "S", "S", "S", "S", "S", "Zn", "Zn", "Zn", "Zn", "Zn", "Zn", "Zn", "Zn", "S", "S", "S", "S", "S", "Zn", "Zn", "Zn", "Zn", "Zn", "S", "S", "S", "S", "S", "Zn", "Zn", "Zn", "Zn", "Zn", "S", "S", "S", "S", "S", "Zn", "Zn", "Zn", "Zn", "Zn", "S", "S", "S", "S", "S", "Zn", "Zn", "Zn", "Zn", "Zn", "S", "S", "S", "S", "S", "Zn", "Zn", "Zn", "Zn", "Zn", "S", "S", "S", "S", "S", "Zn", "Zn", "Zn", "S", "S", "Sc", "S", "S", "Sc", "S", "Zn", "Sc", "Sc", "S", "Sc", "Sc", "Pt", "Pt", "Pt", "Pt", "Sc", "Sc", "Pt", "Pt", "Sc", "Sc", "Sc", "Sc", "Sc", "Pt", "Pt", "Sc", "Sc", "Sc", "Sc", "Pt", "Pt", "Sc", "Sc", "Sc"], "cartesian_positions_angstrom": [[0.255, 3.068, -14.011], [-1.88, 7.608, -14.156], [0.697, 7.979, -13.464], [-2.45, 5.27, -13.19], [-5.249, 5.292, -13.162], [-3.927, 10.476, -13.293], [0.467, 5.368, -12.673], [-1.305, 9.858, -12.598], [-4.776, 7.961, -14.089], [-1.924, 2.774, -12.346], [-3.554, 7.711, -11.612], [-0.489, 1.313, -10.455], [-4.828, 5.742, -10.665], [0.639, 7.821, -10.685], [-3.382, 2.774, -10.278], [-0.673, 5.348, -10.355], [-5.128, 9.477, -10.839], [0.875, 3.442, -10.096], [-5.951, 3.31, -10.161], [-2.183, 5.853, -8.515], [-1.899, 1.977, -8.583], [-1.801, 8.297, -9.943], [1.65, 7.601, -7.465], [1.518, 3.816, -7.746], [-5.667, 3.867, -7.493], [-1.867, 3.807, -7.267], [-0.388, 7.671, -6.155], [-3.809, 3.778, -6.022], [-2.974, 7.441, -6.091], [-0.055, -0.008, -6.073], [0.0, 3.808, -5.957], [-2.407, 9.045, -7.772], [2.891, 5.704, -8.265], [-4.504, 5.993, -8.039], [0.0, 9.525, -4.714], [-3.81, 5.715, -4.714], [-3.81, 9.525, -4.714], [0.0, 1.905, -4.714], [0.0, 5.715, -4.714], [1.905, 5.715, -3.368], [-1.905, 1.905, -3.368], [-1.905, 5.715, -3.368], [-1.905, 9.525, -3.368], [-5.715, 5.715, -3.368], [1.905, 7.62, -2.021], [-1.905, 3.81, -2.021], [-1.905, 7.62, -2.021], [-5.715, 3.81, -2.021], [-5.715, 7.62, -2.021], [-3.81, 7.62, -0.674], [0.0, 0.0, -0.674], [0.0, 3.81, -0.674], [0.0, 7.62, -0.674], [-3.81, 3.81, -0.674], [-3.81, 9.525, 0.674], [0.0, 1.905, 0.674], [0.0, 5.715, 0.674], [0.0, 9.525, 0.674], [-3.81, 5.715, 0.674], [-1.905, 5.715, 2.021], [-1.905, 9.525, 2.021], [-5.715, 5.715, 2.021], [1.905, 5.715, 2.021], [-1.905, 1.905, 2.021], [-1.905, 7.62, 3.368], [-5.715, 3.81, 3.368], [-5.715, 7.62, 3.368], [1.905, 7.62, 3.368], [-1.905, 3.81, 3.368], [0.0, 3.81, 4.714], [0.0, 7.62, 4.714], [-3.81, 3.81, 4.714], [-3.81, 7.62, 4.714], [0.0, 0.0, 4.714], [-0.021, 5.721, 6.085], [-0.02, 9.511, 6.11], [-3.822, 5.711, 6.048], [-3.8, 9.528, 6.034], [0.028, 1.912, 6.056], [-1.95, 5.79, 7.405], [-1.858, 1.908, 7.375], [1.932, 5.61, 7.384], [-5.701, 5.703, 7.463], [-1.97, 9.602, 7.46], [-1.976, 3.844, 8.748], [2.086, 7.56, 8.74], [-2.096, 7.633, 8.87], [-5.887, 3.83, 8.797], [-5.513, 7.606, 8.764], [0.007, 7.985, 9.281], [-4.011, 3.841, 9.948], [0.125, 3.899, 9.702], [0.097, 9.364, 11.295], [0.007, 5.712, 11.362], [2.136, 7.458, 11.41], [-0.13, 1.902, 11.033], [-3.81, 9.255, 11.593], [-1.829, 7.591, 11.735], [-3.522, 5.477, 11.726], [-5.082, 7.375, 12.345], [-1.863, 3.485, 12.012], [0.558, 1.64, 13.337], [-5.811, 3.487, 14.22], [0.309, 5.539, 13.904], [-3.787, 9.229, 14.137], [1.854, 7.912, 14.067], [-1.545, 7.641, 14.557], [-1.259, 3.392, 14.563], [-5.774, 7.262, 14.792], [-3.3, 5.675, 14.356], [-3.652, 2.348, 14.895], [-5.199, 4.785, 16.308], [2.374, 5.848, 16.336], [-0.328, 0.74, 16.061], [0.274, 7.404, 16.615], [-2.103, 9.731, 17.179], [0.089, 4.001, 16.949], [-4.308, 7.272, 17.08], [-1.77, 6.878, 18.117], [-2.181, 2.031, 17.416], [1.407, 1.291, 18.759], [-3.201, 4.362, 17.968], [2.662, 6.534, 18.92], [-0.142, 8.786, 19.643], [-2.497, 10.027, 19.775], [1.618, 3.926, 19.332], [-0.311, 5.639, 20.038], [-3.368, 7.162, 20.201], [-1.166, 2.616, 19.848]]}, "structure_relaxed_in_r2scan": {"lattice_angstrom": [[3.81, 7.62, 0.0], [-7.62, 3.81, 0.0], [1.26, 4.211, 35.389]], "species": ["Pt", "Sc", "Pt", "S", "Sc", "Sc", "Sc", "Pt", "Pt", "Sc", "Sc", "S", "S", "Sc", "S", "S", "S", "Sc", "Sc", "Zn", "Zn", "S", "S", "S", "S", "S", "Zn", "Zn", "Zn", "Zn", "Zn", "Zn", "Zn", "Zn", "S", "S", "S", "S", "S", "Zn", "Zn", "Zn", "Zn", "Zn", "S", "S", "S", "S", "S", "Zn", "Zn", "Zn", "Zn", "Zn", "S", "S", "S", "S", "S", "Zn", "Zn", "Zn", "Zn", "Zn", "S", "S", "S", "S", "S", "Zn", "Zn", "Zn", "Zn", "Zn", "S", "S", "S", "S", "S", "Zn", "Zn", "Zn", "Zn", "Zn", "S", "S", "S", "S", "S", "Zn", "Zn", "Zn", "S", "S", "Sc", "S", "S", "Sc", "S", "Zn", "Sc", "Sc", "S", "Sc", "Sc", "Pt", "Pt", "Pt", "Pt", "Sc", "Sc", "Pt", "Pt", "Sc", "Sc", "Sc", "Sc", "Sc", "Pt", "Pt", "Sc", "Sc", "Sc", "Sc", "Pt", "Pt", "Sc", "Sc", "Sc"], "cartesian_positions_angstrom": [[0.138, 3.05, -14.073], [-1.924, 7.702, -14.282], [0.637, 7.976, -13.467], [-2.464, 5.424, -13.204], [-5.252, 5.36, -13.23], [-3.994, 10.481, -13.273], [0.312, 5.371, -12.747], [-1.334, 9.969, -12.732], [-4.851, 7.986, -14.148], [-2.049, 2.814, -12.435], [-3.397, 7.677, -11.57], [-0.492, 1.244, -10.499], [-4.835, 5.763, -10.735], [0.73, 7.812, -10.718], [-3.277, 2.81, -10.248], [-0.642, 5.483, -10.328], [-5.144, 9.381, -10.863], [0.848, 3.441, -10.243], [-5.815, 3.367, -10.224], [-2.285, 5.534, -8.679], [-1.836, 1.891, -8.572], [-1.706, 8.434, -9.938], [1.658, 7.522, -7.456], [1.408, 3.705, -7.824], [-5.715, 3.793, -7.525], [-1.886, 3.717, -7.237], [-0.432, 7.658, -6.153], [-3.865, 3.766, -6.046], [-3.073, 7.57, -5.924], [-0.067, 0.003, -6.13], [-0.003, 3.816, -5.957], [-2.427, 8.844, -7.804], [2.835, 5.555, -8.282], [-4.487, 6.037, -8.051], [0.0, 9.525, -4.714], [-3.81, 5.715, -4.714], [-3.81, 9.525, -4.714], [0.0, 1.905, -4.714], [0.0, 5.715, -4.714], [1.905, 5.715, -3.368], [-1.905, 1.905, -3.368], [-1.905, 5.715, -3.368], [-1.905, 9.525, -3.368], [-5.715, 5.715, -3.368], [1.905, 7.62, -2.021], [-1.905, 3.81, -2.021], [-1.905, 7.62, -2.021], [-5.715, 3.81, -2.021], [-5.715, 7.62, -2.021], [-3.81, 7.62, -0.674], [0.0, 0.0, -0.674], [0.0, 3.81, -0.674], [0.0, 7.62, -0.674], [-3.81, 3.81, -0.674], [-3.81, 9.525, 0.674], [0.0, 1.905, 0.674], [0.0, 5.715, 0.674], [0.0, 9.525, 0.674], [-3.81, 5.715, 0.674], [-1.905, 5.715, 2.021], [-1.905, 9.525, 2.021], [-5.715, 5.715, 2.021], [1.905, 5.715, 2.021], [-1.905, 1.905, 2.021], [-1.905, 7.62, 3.368], [-5.715, 3.81, 3.368], [-5.715, 7.62, 3.368], [1.905, 7.62, 3.368], [-1.905, 3.81, 3.368], [0.0, 3.81, 4.714], [0.0, 7.62, 4.714], [-3.81, 3.81, 4.714], [-3.81, 7.62, 4.714], [0.0, 0.0, 4.714], [-0.005, 5.722, 6.078], [-0.01, 9.513, 6.097], [-3.816, 5.715, 6.039], [-3.796, 9.526, 6.025], [0.026, 1.913, 6.043], [-1.939, 5.796, 7.394], [-1.851, 1.911, 7.372], [1.94, 5.629, 7.391], [-5.7, 5.709, 7.455], [-1.966, 9.599, 7.461], [-1.955, 3.849, 8.732], [2.099, 7.578, 8.73], [-2.09, 7.632, 8.844], [-5.877, 3.837, 8.782], [-5.512, 7.609, 8.742], [0.018, 7.992, 9.254], [-3.997, 3.846, 9.926], [0.137, 3.9, 9.708], [0.095, 9.381, 11.247], [0.035, 5.717, 11.339], [2.133, 7.452, 11.439], [-0.085, 1.931, 11.068], [-3.818, 9.244, 11.603], [-1.833, 7.577, 11.727], [-3.503, 5.469, 11.719], [-5.078, 7.368, 12.363], [-1.878, 3.477, 12.038], [0.508, 1.642, 13.396], [-5.849, 3.485, 14.28], [0.277, 5.536, 13.905], [-3.802, 9.231, 14.161], [1.778, 7.936, 14.039], [-1.504, 7.668, 14.502], [-1.313, 3.424, 14.58], [-5.772, 7.286, 14.778], [-3.246, 5.689, 14.394], [-3.685, 2.323, 14.902], [-5.287, 4.846, 16.31], [2.369, 5.813, 16.37], [-0.43, 0.68, 16.07], [0.227, 7.357, 16.631], [-2.114, 9.756, 17.161], [0.068, 3.926, 16.961], [-4.355, 7.255, 17.129], [-1.813, 6.86, 18.16], [-2.232, 1.988, 17.464], [1.375, 1.235, 18.74], [-3.208, 4.347, 17.862], [2.658, 6.439, 18.969], [-0.053, 8.787, 19.621], [-2.438, 10.001, 19.77], [1.532, 3.862, 19.404], [-0.364, 5.636, 20.051], [-3.408, 7.263, 20.206], [-1.125, 2.621, 19.904]]}}, {"contact_face": "(001)", "contact_strains_percent": [2.9, -5.0], "area_angstrom2": 87.1, "formula": "Pt24S62Sc47Zn54", "electron_barrier_eV": 0.33, "hole_barrier_eV": 3.03, "interface_energy_J_per_m2": -0.6, "rough_electron_barriers_at_the_semiconductors_upper_and_lower_faces_from_the_field_in_its_middle_eV": null, "depth_of_the_deepest_atom_whose_bonding_differs_from_the_bulks_angstrom": 4.0, "k_mesh": [4, 2, 1], "largest_force_eV_per_angstrom": 0.052, "relaxation_settled": true, "thickest_mixed_layer_angstrom": 3.4, "contact_atoms": 71, "contact_atoms_over_3.6_angstrom_from_the_semiconductors": 43, "structure_from_the_learned_potential": {"lattice_angstrom": [[7.62, 0.0, 0.0], [0.0, 11.43, 0.0], [0.626, -4.316, 42.683]], "species": ["Pt", "Sc", "Sc", "Pt", "Zn", "Pt", "Pt", "Sc", "Sc", "Pt", "Pt", "Sc", "Sc", "Sc", "Zn", "S", "Sc", "S", "S", "Sc", "S", "Sc", "S", "S", "Sc", "S", "Zn", "Zn", "S", "S", "S", "S", "S", "S", "Zn", "Zn", "Zn", "Zn", "Zn", "Zn", "Zn", "Zn", "S", "S", "S", "S", "S", "S", "Zn", "Zn", "Zn", "Zn", "Zn", "Zn", "S", "S", "S", "S", "S", "S", "Zn", "Zn", "Zn", "Zn", "Zn", "Zn", "S", "S", "S", "S", "S", "S", "Zn", "Zn", "Zn", "Zn", "Zn", "Zn", "S", "S", "S", "S", "S", "S", "Zn", "Zn", "Zn", "Zn", "Zn", "Zn", "S", "S", "S", "S", "S", "S", "Zn", "Zn", "Zn", "Zn", "Zn", "Zn", "S", "S", "S", "S", "S", "S", "Zn", "Zn", "Zn", "Zn", "Zn", "Zn", "S", "S", "S", "S", "S", "S", "Zn", "Zn", "Zn", "Zn", "Zn", "Zn", "S", "S", "S", "S", "S", "S", "Sc", "Sc", "Sc", "Sc", "Sc", "Sc", "S", "Pt", "Pt", "Pt", "Pt", "Sc", "Sc", "Pt", "Sc", "Pt", "Sc", "Sc", "Sc", "Sc", "Sc", "Sc", "Pt", "Pt", "Pt", "Sc", "Sc", "Sc", "Sc", "Sc", "Sc", "Pt", "Pt", "Pt", "Sc", "Sc", "Sc", "Sc", "Sc", "Sc", "Pt", "Pt", "Pt", "Sc", "Sc", "Sc", "Sc", "Sc", "Sc", "Pt", "Pt", "Pt", "Sc", "Sc", "Sc"], "cartesian_positions_angstrom": [[3.942, 7.105, -17.717], [6.474, 2.942, -17.332], [1.303, 10.504, -17.055], [3.306, 2.628, -16.822], [4.633, 4.82, -16.508], [7.479, 5.649, -16.1], [3.834, 9.739, -16.193], [2.062, 7.407, -15.581], [6.096, 11.263, -15.576], [-0.215, 8.854, -15.766], [0.538, 1.548, -15.797], [5.361, 7.248, -15.278], [1.751, 3.911, -15.088], [2.939, 0.636, -14.963], [6.363, 3.677, -14.837], [3.562, 5.615, -14.575], [3.735, 9.232, -13.129], [1.725, 7.69, -12.914], [5.642, 11.354, -12.99], [7.566, 9.419, -13.13], [1.932, 11.269, -12.742], [7.629, 1.784, -12.958], [5.761, 7.657, -12.763], [5.927, 3.732, -12.584], [7.548, 5.773, -12.824], [1.663, 3.713, -12.606], [3.798, 4.005, -11.673], [3.835, 0.193, -11.348], [3.844, 9.526, -10.348], [3.795, 5.841, -10.284], [7.62, 9.48, -10.216], [0.001, 1.951, -10.146], [3.823, 2.087, -10.153], [7.615, 5.54, -10.129], [0.011, 11.426, -9.105], [0.009, 7.508, -9.123], [2.132, 9.499, -8.873], [5.559, 5.502, -8.95], [2.047, 5.493, -8.94], [5.52, 9.488, -8.837], [1.953, 2.068, -8.84], [5.683, 2.08, -8.83], [5.736, 11.441, -7.498], [1.888, 11.434, -7.5], [1.876, 7.593, -7.512], [5.745, 7.579, -7.501], [1.914, 3.82, -7.367], [5.703, 3.833, -7.366], [3.813, 11.435, -6.021], [3.81, 3.809, -6.033], [3.81, 7.608, -6.038], [7.619, 11.429, -5.997], [7.62, 3.816, -6.048], [7.622, 7.622, -6.008], [3.81, 1.905, -4.714], [3.81, 5.715, -4.714], [3.81, 9.525, -4.714], [7.62, 1.905, -4.714], [7.62, 5.715, -4.714], [7.62, 9.525, -4.714], [5.715, 9.525, -3.368], [5.715, 1.905, -3.368], [5.715, 5.715, -3.368], [1.905, 9.525, -3.368], [1.905, 1.905, -3.368], [1.905, 5.715, -3.368], [5.715, 11.43, -2.021], [5.715, 3.81, -2.021], [5.715, 7.62, -2.021], [1.905, 11.43, -2.021], [1.905, 3.81, -2.021], [1.905, 7.62, -2.021], [0.0, 7.62, -0.674], [0.0, 11.43, -0.674], [0.0, 3.81, -0.674], [3.81, 7.62, -0.674], [3.81, 11.43, -0.674], [3.81, 3.81, -0.674], [0.0, 9.525, 0.674], [0.0, 1.905, 0.674], [0.0, 5.715, 0.674], [3.81, 9.525, 0.674], [3.81, 1.905, 0.674], [3.81, 5.715, 0.674], [1.905, 5.715, 2.021], [1.905, 9.525, 2.021], [1.905, 1.905, 2.021], [5.715, 5.715, 2.021], [5.715, 9.525, 2.021], [5.715, 1.905, 2.021], [1.905, 7.62, 3.368], [1.905, 11.43, 3.368], [1.905, 3.81, 3.368], [5.715, 7.62, 3.368], [5.715, 11.43, 3.368], [5.715, 3.81, 3.368], [3.81, 3.81, 4.714], [3.81, 7.62, 4.714], [3.81, 11.43, 4.714], [0.0, 3.81, 4.714], [0.0, 7.62, 4.714], [0.0, 11.43, 4.714], [3.805, 5.715, 6.063], [3.822, 9.528, 6.063], [3.809, 1.901, 6.074], [-0.012, 5.715, 6.049], [0.003, 9.527, 6.068], [-0.002, 1.904, 6.066], [1.885, 5.721, 7.394], [5.717, 5.71, 7.404], [1.919, 9.543, 7.403], [5.718, 1.913, 7.424], [1.9, 1.882, 7.425], [5.718, 9.517, 7.428], [1.844, 3.813, 8.736], [1.901, 7.635, 8.739], [5.774, 0.004, 8.773], [5.716, 7.595, 8.771], [5.666, 3.827, 8.783], [1.937, 11.412, 8.809], [3.723, 3.892, 10.09], [3.778, 7.557, 10.098], [3.877, 0.019, 10.122], [7.583, 3.799, 10.105], [0.02, 7.679, 10.098], [0.03, 11.358, 10.162], [4.143, 9.468, 11.383], [3.747, 2.005, 11.439], [7.615, 1.884, 11.497], [7.627, 5.751, 11.432], [3.438, 5.704, 11.569], [0.07, 9.476, 11.639], [5.572, 5.913, 12.789], [2.261, 9.625, 13.001], [5.652, 1.678, 13.102], [1.878, 1.709, 13.23], [5.777, 9.386, 13.56], [1.29, 5.655, 13.702], [3.824, 0.03, 13.889], [6.479, 3.875, 14.333], [3.342, 7.396, 14.445], [0.288, 10.902, 14.6], [6.366, 6.984, 15.159], [4.163, 4.82, 15.373], [1.003, 8.421, 15.582], [1.851, 3.469, 15.426], [7.438, 1.754, 15.766], [5.283, 11.222, 15.92], [2.506, 0.126, 16.088], [4.475, 8.527, 16.431], [7.245, 4.781, 16.577], [7.25, 10.466, 17.53], [2.307, 6.271, 17.377], [4.855, 2.435, 17.394], [2.152, 9.184, 18.088], [4.821, 5.473, 18.037], [7.291, 1.7, 18.438], [6.904, 7.215, 18.265], [1.839, 3.108, 18.149], [4.336, 10.846, 18.46], [1.531, 0.141, 19.75], [4.016, 7.727, 19.564], [6.56, 4.043, 19.627], [6.145, 9.339, 19.796], [1.069, 5.55, 19.609], [3.66, 1.744, 19.69], [1.128, 8.336, 20.464], [3.552, 4.586, 20.29], [6.137, 0.836, 20.656], [6.012, 6.573, 21.631], [1.0, 2.729, 21.632], [3.721, 10.156, 21.546], [1.257, 11.367, 22.439], [3.45, 7.322, 22.234], [6.026, 3.692, 22.203], [6.767, 9.747, 22.375], [1.247, 5.782, 22.382], [3.911, 1.986, 22.362], [2.05, 9.011, 23.884], [3.89, 4.903, 23.588], [6.915, 1.541, 23.968], [7.432, 7.516, 23.961], [1.656, 3.494, 24.208], [4.915, 11.201, 23.618], [2.418, 0.757, 24.7], [4.872, 7.734, 24.553], [6.768, 4.75, 24.609]]}, "structure_relaxed_in_r2scan": {"lattice_angstrom": [[7.62, 0.0, 0.0], [0.0, 11.43, 0.0], [0.682, -4.351, 42.643]], "species": ["Pt", "Sc", "Sc", "Pt", "Zn", "Pt", "Pt", "Sc", "Sc", "Pt", "Pt", "Sc", "Sc", "Sc", "Zn", "S", "Sc", "S", "S", "Sc", "S", "Sc", "S", "S", "Sc", "S", "Zn", "Zn", "S", "S", "S", "S", "S", "S", "Zn", "Zn", "Zn", "Zn", "Zn", "Zn", "Zn", "Zn", "S", "S", "S", "S", "S", "S", "Zn", "Zn", "Zn", "Zn", "Zn", "Zn", "S", "S", "S", "S", "S", "S", "Zn", "Zn", "Zn", "Zn", "Zn", "Zn", "S", "S", "S", "S", "S", "S", "Zn", "Zn", "Zn", "Zn", "Zn", "Zn", "S", "S", "S", "S", "S", "S", "Zn", "Zn", "Zn", "Zn", "Zn", "Zn", "S", "S", "S", "S", "S", "S", "Zn", "Zn", "Zn", "Zn", "Zn", "Zn", "S", "S", "S", "S", "S", "S", "Zn", "Zn", "Zn", "Zn", "Zn", "Zn", "S", "S", "S", "S", "S", "S", "Zn", "Zn", "Zn", "Zn", "Zn", "Zn", "S", "S", "S", "S", "S", "S", "Sc", "Sc", "Sc", "Sc", "Sc", "Sc", "S", "Pt", "Pt", "Pt", "Pt", "Sc", "Sc", "Pt", "Sc", "Pt", "Sc", "Sc", "Sc", "Sc", "Sc", "Sc", "Pt", "Pt", "Pt", "Sc", "Sc", "Sc", "Sc", "Sc", "Sc", "Pt", "Pt", "Pt", "Sc", "Sc", "Sc", "Sc", "Sc", "Sc", "Pt", "Pt", "Pt", "Sc", "Sc", "Sc", "Sc", "Sc", "Sc", "Pt", "Pt", "Pt", "Sc", "Sc", "Sc"], "cartesian_positions_angstrom": [[3.879, 7.06, -17.669], [6.418, 2.958, -17.284], [1.257, 10.5, -16.997], [3.342, 2.619, -16.711], [4.635, 4.831, -16.376], [7.467, 5.617, -15.972], [3.793, 9.722, -16.12], [2.051, 7.38, -15.524], [6.026, 11.224, -15.609], [-0.25, 8.733, -15.837], [0.534, 1.489, -15.754], [5.299, 7.29, -15.28], [1.725, 3.859, -15.056], [2.909, 0.624, -14.915], [6.305, 3.587, -14.774], [3.558, 5.604, -14.394], [3.749, 9.275, -13.182], [1.725, 7.722, -12.863], [5.637, 11.358, -12.973], [7.59, 9.432, -13.281], [1.932, 11.282, -12.655], [7.637, 1.72, -12.979], [5.772, 7.698, -12.754], [5.954, 3.749, -12.517], [7.539, 5.807, -12.948], [1.614, 3.698, -12.558], [3.79, 4.567, -12.227], [3.837, 0.21, -11.297], [3.863, 9.535, -10.291], [3.79, 5.905, -10.294], [7.632, 9.456, -10.215], [0.006, 1.956, -10.106], [3.837, 2.128, -10.162], [7.618, 5.538, -10.152], [0.02, 11.413, -9.174], [0.0, 7.484, -9.148], [2.13, 9.478, -8.871], [5.565, 5.39, -9.061], [2.038, 5.396, -9.032], [5.543, 9.474, -8.82], [1.997, 2.046, -8.872], [5.656, 2.055, -8.849], [5.741, 11.428, -7.453], [1.901, 11.419, -7.466], [1.894, 7.585, -7.483], [5.743, 7.569, -7.47], [1.916, 3.804, -7.366], [5.707, 3.822, -7.365], [3.817, 11.436, -6.037], [3.811, 3.813, -6.056], [3.813, 7.602, -6.06], [7.632, 11.428, -6.017], [7.622, 3.82, -6.068], [7.63, 7.623, -6.033], [3.81, 1.905, -4.714], [3.81, 5.715, -4.714], [3.81, 9.525, -4.714], [7.62, 1.905, -4.714], [7.62, 5.715, -4.714], [7.62, 9.525, -4.714], [5.715, 9.525, -3.368], [5.715, 1.905, -3.368], [5.715, 5.715, -3.368], [1.905, 9.525, -3.368], [1.905, 1.905, -3.368], [1.905, 5.715, -3.368], [5.715, 11.43, -2.021], [5.715, 3.81, -2.021], [5.715, 7.62, -2.021], [1.905, 11.43, -2.021], [1.905, 3.81, -2.021], [1.905, 7.62, -2.021], [0.0, 7.62, -0.674], [0.0, 11.43, -0.674], [0.0, 3.81, -0.674], [3.81, 7.62, -0.674], [3.81, 11.43, -0.674], [3.81, 3.81, -0.674], [0.0, 9.525, 0.674], [0.0, 1.905, 0.674], [0.0, 5.715, 0.674], [3.81, 9.525, 0.674], [3.81, 1.905, 0.674], [3.81, 5.715, 0.674], [1.905, 5.715, 2.021], [1.905, 9.525, 2.021], [1.905, 1.905, 2.021], [5.715, 5.715, 2.021], [5.715, 9.525, 2.021], [5.715, 1.905, 2.021], [1.905, 7.62, 3.368], [1.905, 11.43, 3.368], [1.905, 3.81, 3.368], [5.715, 7.62, 3.368], [5.715, 11.43, 3.368], [5.715, 3.81, 3.368], [3.81, 3.81, 4.714], [3.81, 7.62, 4.714], [3.81, 11.43, 4.714], [0.0, 3.81, 4.714], [0.0, 7.62, 4.714], [0.0, 11.43, 4.714], [3.802, 5.716, 6.049], [3.82, 9.528, 6.05], [3.805, 1.905, 6.062], [-0.008, 5.716, 6.032], [0.002, 9.527, 6.049], [-0.001, 1.908, 6.051], [1.885, 5.725, 7.403], [5.719, 5.715, 7.403], [1.913, 9.543, 7.407], [5.718, 1.93, 7.427], [1.896, 1.905, 7.435], [5.718, 9.52, 7.428], [1.841, 3.831, 8.736], [1.9, 7.636, 8.726], [5.769, 0.013, 8.741], [5.731, 7.601, 8.743], [5.664, 3.839, 8.766], [1.924, 11.423, 8.774], [3.731, 3.924, 10.117], [3.793, 7.553, 10.092], [3.867, 0.041, 10.102], [7.569, 3.83, 10.129], [0.022, 7.655, 10.121], [0.022, 11.37, 10.164], [4.14, 9.488, 11.322], [3.731, 2.005, 11.39], [7.588, 1.897, 11.451], [7.585, 5.753, 11.459], [3.489, 5.749, 11.534], [0.074, 9.488, 11.577], [5.559, 6.05, 12.902], [2.273, 9.653, 12.967], [5.64, 1.708, 13.108], [1.845, 1.676, 13.205], [5.76, 9.514, 13.513], [1.233, 5.67, 13.812], [3.853, 0.034, 13.822], [6.48, 3.878, 14.3], [3.309, 7.351, 14.431], [0.319, 10.944, 14.512], [6.524, 6.965, 15.296], [4.123, 4.678, 15.337], [1.079, 8.476, 15.559], [1.804, 3.398, 15.397], [7.402, 1.69, 15.769], [5.314, 11.155, 15.906], [2.529, 0.14, 16.05], [4.513, 8.496, 16.357], [7.193, 4.686, 16.581], [7.249, 10.412, 17.536], [2.295, 6.224, 17.282], [4.818, 2.391, 17.44], [2.142, 9.178, 18.055], [4.799, 5.449, 17.997], [7.288, 1.719, 18.427], [6.888, 7.182, 18.272], [1.842, 3.098, 18.135], [4.335, 10.812, 18.456], [1.542, 0.122, 19.729], [3.998, 7.718, 19.495], [6.56, 4.053, 19.626], [6.15, 9.317, 19.825], [1.068, 5.537, 19.596], [3.671, 1.723, 19.72], [1.116, 8.337, 20.44], [3.553, 4.578, 20.251], [6.182, 0.834, 20.646], [5.974, 6.581, 21.608], [0.996, 2.749, 21.635], [3.759, 10.122, 21.566], [1.321, 11.405, 22.447], [3.408, 7.284, 22.235], [6.0, 3.678, 22.209], [6.809, 9.773, 22.408], [1.204, 5.788, 22.393], [3.91, 1.92, 22.375], [2.063, 9.052, 23.945], [3.884, 4.864, 23.568], [6.93, 1.53, 23.982], [7.438, 7.525, 24.023], [1.66, 3.499, 24.18], [4.932, 11.17, 23.677], [2.441, 0.758, 24.744], [4.871, 7.741, 24.504], [6.735, 4.743, 24.556]]}}], "notes_on_the_results": {"why_null": "Values of barrier_standard_error_eV, barrier_standard_error_is and rough_electron_barriers_at_the_semiconductors_upper_and_lower_faces_from_the_field_in_its_middle_eV that aren't known to be sound are left out.", "notes": ["in cells 1, 2 and 3 the two interfaces together are rich in the semiconductor's anions, as the search could choose among a face's endings and add atoms; a real contact with fewer to draw on could have another barrier", "at electron barriers under 0.21 eV the Fermi level is inside r²SCAN's own conduction band, whose electrons may hold the barrier up", "in all of its cells the two crystals have mixed, so the interface isn't abrupt: the barrier there is that of the mixed layer found, and not of the contact's own crystal and face, and the interface energy includes the heat of that reaction, as far as this thin cell and short search let it go", "the search could add or remove atoms at the chemical potentials given, as if from a reservoir, and the interface energy includes what that gained; had the two crystals been their only source, with pure elements left over, the same cells would give 0.30 J/m², or less if those elements reacted in turn", "in cell 2 the thin contact has sheared, changed its structure or lost its order, as most atoms in its middle have left its crystal's sites, and the interface energy includes what that gained", "the calculated gap is 0.2 to 0.4 eV narrower than the measured one"]}, "run_times": ["structure search with the learned potential PET-MAD, 5 runs (129 to 187 atoms): 577 to 924 s each on 16 vCPUs (AMD EPYC, Intel Xeon).", "r²SCAN relaxation in our DFT code, 3 runs (129 to 187 atoms): 164 to 412 s each on 16 vCPUs (AMD EPYC).", "r²SCAN single point in our DFT code (145 atoms): 1,327 s on 16 vCPUs (AMD EPYC).", "r²SCAN single point in our DFT code (129 atoms): 452 s on 16 vCPUs (Intel Xeon).", "r²SCAN single point in our DFT code (187 atoms): 149 s on 60 vCPUs (Intel Xeon).", "structure search with the learned potential PET-MAD (126 atoms): 573 s on 16 vCPUs (Intel Xeon)."]}